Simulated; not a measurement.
{"formula": "TlInCr2O8·2H2O", "space_group": "C2/m", "property": "electric field gradients and quadrupole couplings", "method": {"name": "r²SCAN", "program": "dft", "known_error": "In our tests on 74 crystals, 83 quadrupole couplings of various elements lay typically 10% from the measured ones, and within 25% four times in five, though small ones can be far off."}, "notes": ["The gradients are for atoms at rest. Vzz is the tensor's principal value of largest size. A coupling is the size of eQVzz/h, for the isotope's tabulated quadrupole moment Q (Stone, IAEA, INDC(NDS)-0833, 2021). A site's number counts its element's sites in the structure's order.", "Spin–orbit coupling is left out, which can move the gradients at and beside Tl and In. In our tests it moved some heavy elements' by next to nothing, and Bi's in Bi₂Se₃ by over half.", "We haven't compared a gradient at Tl with measurement, so the known error doesn't cover it.", "Our tests had no ²H. Where water or a CH₃, NH₃ or NH₄ group turns, a measured coupling is an average, and can be far smaller.", "The remaining notes are on the crystal's structure and ground state.", "The gap in r²SCAN is typically 20 to 30% too narrow, by our tests."], "caution": "Some of these results are doubtful; see the notes after them.", "structure": {"cell": {"a": 10.972, "b": 5.731, "c": 7.707, "beta": 114.21}, "sites": [["Tl", "2a", 0, 0, 0], ["In", "2c", 0, 0, 0.5], ["Cr", "4i", 0.3933, 0, 0.2094], ["O", "4i", 0.215, 0, 0.5886], ["O", "4i", 0.2699, 0, 0.2704], ["O", "4i", 0.3416, 0, 0.9812], ["O", "8j", 0.0129, 0.2606, 0.7039], ["H", "4i", 0.2582, 0, 0.5001], ["H", "4i", 0.2788, 0, 0.7215]], "relaxed_in": "r²SCAN", "starting_structure": "a calculated one from the Open Quantum Materials Database"}, "values": {"sites": {"Tl": {"Vzz_1e21_V_per_m2": -11.3, "asymmetry": 0.06}, "In": {"Vzz_1e21_V_per_m2": 4.35, "asymmetry": 0.73, "Vzz_axis": "towards a neighbouring O", "isotope": "115In", "quadrupole_coupling_size_MHz": 81.2, "highest_NQR_line_MHz": 12.9}, "Cr": {"Vzz_1e21_V_per_m2": -1.4, "asymmetry": 0.42, "isotope": "53Cr", "quadrupole_coupling_size_MHz": 5.09, "highest_NQR_line_MHz": 2.62}, "O1": {"Vzz_1e21_V_per_m2": -16.3, "asymmetry": 0.52, "isotope": "17O", "quadrupole_coupling_size_MHz": 10.1, "highest_NQR_line_MHz": 2.9}, "O2": {"Vzz_1e21_V_per_m2": -2.46, "asymmetry": 0.72, "isotope": "17O", "quadrupole_coupling_size_MHz": 1.52, "highest_NQR_line_MHz": 0.422}, "O3": {"Vzz_1e21_V_per_m2": 3.08, "asymmetry": 0.92, "isotope": "17O", "quadrupole_coupling_size_MHz": 1.91, "highest_NQR_line_MHz": 0.511}, "O4": {"Vzz_1e21_V_per_m2": 5.37, "asymmetry": 0.1, "isotope": "17O", "quadrupole_coupling_size_MHz": 3.32, "highest_NQR_line_MHz": 0.995}, "H1": {"Vzz_1e21_V_per_m2": 3.59, "asymmetry": 0.14, "isotope": "2H", "quadrupole_coupling_size_MHz": 0.248, "highest_NQR_line_MHz": 0.195}, "H2": {"Vzz_1e21_V_per_m2": 3.63, "asymmetry": 0.15, "isotope": "2H", "quadrupole_coupling_size_MHz": 0.251, "highest_NQR_line_MHz": 0.197}}}, "ground_state": {"method": "r²SCAN", "program": "dft", "energy_above_hull_meV_per_atom": 0, "magnetic_order": "none"}, "notes_on_the_results": {"notes": ["By Löwdin's projections, In's p orbital along the axis of Vzz holds 0.36 electrons, and the two across it 0.38 each on average. These counts move charge from anions to cations, so they compare only between sites with like neighbours, and to about 0.03 electron. In our tests an imbalance of under 0.2 electron followed the gradient poorly.", "Where the asymmetry is near 1, Vzz's sign and axis say little."]}, "run_times": {"this_property": ["r²SCAN single point with electric field gradients (18 atoms, 200 k-points): 7 s on 16 vCPUs (Intel Xeon).", "r²SCAN single point (18 atoms, 200 k-points): 11 s on 16 vCPUs (Intel Xeon).", "Together these used 4.8 vCPU-minutes."]}}